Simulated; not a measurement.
{"material": "amorphous Al₀.₆Hf₀.₄O₁.₇ on GaN", "family": "amorphous insulators on GaN and silicon carbide", "design": {"channel": "GaN", "host": "Al", "guest": "Hf", "share": 0.4, "nitrogen": 0}, "what": "one periodic stack of amorphous Al₀.₆Hf₀.₄O₁.₇ and GaN(0001), with two interfaces", "formula": "Al26Ga120Hf17H18N120O82", "method": "Quenched from the melt with the learned potential PET-MAD, and partly relaxed in r²SCAN with the channel's inner planes held. The barriers use this stack's line-up, HSE06 edges for the channel, and dielectric-dependent PBE0 edges for the vibrating glass. The channel is two mirrored halves, whose backs are capped with hydrogen and face each other across a gap.", "check_against_measurements": {"summary": "Barriers for holes were compared with 18 photoemission values from three groups, mostly of simple oxides on GaN. A change of insulator within one group's values was 0.63 eV off, against 1.03 eV for predicting no change, but among the metal oxides alone it was hardly better than predicting no change. Barriers for electrons failed the same check (1.6 eV off, no better than no change), and oxynitrides, the interface's own dipole and the other properties are unchecked.", "properties": {"barrier for holes": {"bar": "missed, with an error in a change of 0.63 eV, where 0.5 was allowed and predicting no change gives 1.03", "least_change_taken_as_resolved": "0.65 eV"}}, "failed": {"barrier for electrons": "an error in a change of 1.63 eV, against a bar of 0.50 and 1.60 for predicting no change"}}, "known_limit": "Against 12 measured cases on GaN and SiC, ten of this method's conduction edges were within about 0.8 eV, as often high as low. MgO's was about 3 eV too low, and that of an oxide of Al and Ti 1.5 eV too high. So a change in the barrier for electrons between insulators was no better than predicting none.", "caveats": ["By our own rule, a cell is partly crystallised if its cations' strongest Bragg peak is over half a perfect crystal's. Glassy ones have 0.15 to 0.4 of it, and some lie between.", "The hybrid's gaps of these glasses can miss those of real films by about 2 eV either way. Silica's is 9.9 eV against a measured 8.9 (Afanas'ev and Stesmans, 2000), and MgO's barriers on GaN are 2.3 eV for holes and 0.1 for electrons, against a measured 1.2 and 2.8 (Supardan and colleagues, 2019)."], "against_photoemission": "This very pair wasn't compared. In the check's Al₂O₃ on GaN, the insulator's conduction edge over the channel's valence edge is 0.13 eV above the median of 3 series of measurements (whose values span 0.8 eV), and the barrier for holes is within 0.1 eV of the median of 2 series of measurements (whose values span 0.8 eV). In the check's Al₀.₆₄Ti₀.₃₆O₁.₆₈ on GaN, the insulator's conduction edge over the channel's valence edge is 1.55 eV above one group's measured value, and the barrier for holes is 0.66 eV above one group's measured value. This design may miss by another amount.", "quench_ps": 13.8, "partly_crystallised": false, "strongest_bragg_peak_of_the_cations": 0.263, "barriers_ev": {"electrons": 2.36, "holes": 1.301}, "r2scan_gap_at_one_k_point_ev": 2.066, "largest_force_left_ev_angstrom": 0.074, "structure_from_learned_potential": {"lattice_angstrom": [[9.567, 5.524, 0.0], [-9.567, 5.524, 0.0], [0.0, 0.0, 46.065]], "sites_fractional": [["Ga", 0.9975, 0.4934, 0.6107], ["Ga", 0.1588, 0.8284, 0.6121], ["Ga", 0.9914, 0.9877, 0.6069], ["Ga", 0.1587, 0.3212, 0.6071], ["Ga", 0.3272, 0.6539, 0.6118], ["Ga", 0.325, 0.1595, 0.6077], ["Ga", 0.4919, 0.4898, 0.6077], ["Ga", 0.6615, 0.8235, 0.6079], ["Ga", 0.491, 0.9886, 0.6081], ["Ga", 0.659, 0.3253, 0.6085], ["Ga", 0.8309, 0.66, 0.6114], ["Ga", 0.8255, 0.1531, 0.6093], ["N", 0.1654, 0.664, 0.5971], ["N", 0.3267, 0.9927, 0.5957], ["N", 0.1588, 0.1555, 0.5937], ["N", 0.3254, 0.4905, 0.5946], ["N", 0.4916, 0.8221, 0.5955], ["N", 0.4934, 0.3255, 0.5941], ["N", 0.6629, 0.6561, 0.5957], ["N", 0.8251, 0.9899, 0.5937], ["N", 0.6609, 0.1582, 0.5959], ["N", 0.8296, 0.4929, 0.5966], ["N", 0.9927, 0.8219, 0.5948], ["N", 0.9912, 0.3228, 0.5955], ["Ga", 0.1673, 0.667, 0.5541], ["Ga", 0.3317, 0.9985, 0.553], ["Ga", 0.1659, 0.1653, 0.5519], ["Ga", 0.3325, 0.4998, 0.5525], ["Ga", 0.4983, 0.8311, 0.553], ["Ga", 0.4993, 0.3325, 0.5522], ["Ga", 0.6672, 0.6654, 0.553], ["Ga", 0.8325, 0.9991, 0.5521], ["Ga", 0.6664, 0.1658, 0.5529], ["Ga", 0.8335, 0.4998, 0.5536], ["Ga", 0.9994, 0.8313, 0.5529], ["Ga", 0.9985, 0.3323, 0.553], ["N", 0.0, 0.5, 0.5388], ["N", 0.1667, 0.8333, 0.5388], ["N", 0.0, 0.0, 0.5388], ["N", 0.1667, 0.3333, 0.5388], ["N", 0.3333, 0.6667, 0.5388], ["N", 0.3333, 0.1667, 0.5388], ["N", 0.5, 0.5, 0.5388], ["N", 0.6667, 0.8333, 0.5388], ["N", 0.5, 0.0, 0.5388], ["N", 0.6667, 0.3333, 0.5388], ["N", 0.8333, 0.6667, 0.5388], ["N", 0.8333, 0.1667, 0.5388], ["Ga", 0.0, 0.5, 0.4963], ["Ga", 0.1667, 0.8333, 0.4963], ["Ga", 0.0, 0.0, 0.4963], ["Ga", 0.1667, 0.3333, 0.4963], ["Ga", 0.3333, 0.6667, 0.4963], ["Ga", 0.3333, 0.1667, 0.4963], ["Ga", 0.5, 0.5, 0.4963], ["Ga", 0.6667, 0.8333, 0.4963], ["Ga", 0.5, 0.0, 0.4963], ["Ga", 0.6667, 0.3333, 0.4963], ["Ga", 0.8333, 0.6667, 0.4963], ["Ga", 0.8333, 0.1667, 0.4963], ["N", 0.1667, 0.6667, 0.4824], ["N", 0.3333, 1.0, 0.4824], ["N", 0.1667, 0.1667, 0.4824], ["N", 0.3333, 0.5, 0.4824], ["N", 0.5, 0.8333, 0.4824], ["N", 0.5, 0.3333, 0.4824], ["N", 0.6667, 0.6667, 0.4824], ["N", 0.8333, 1.0, 0.4824], ["N", 0.6667, 0.1667, 0.4824], ["N", 0.8333, 0.5, 0.4824], ["N", 0.0, 0.8333, 0.4824], ["N", 1.0, 0.3333, 0.4824], ["Ga", 0.1667, 0.6667, 0.4399], ["Ga", 0.3333, 1.0, 0.4399], ["Ga", 0.1667, 0.1667, 0.4399], ["Ga", 0.3333, 0.5, 0.4399], ["Ga", 0.5, 0.8333, 0.4399], ["Ga", 0.5, 0.3333, 0.4399], ["Ga", 0.6667, 0.6667, 0.4399], ["Ga", 0.8333, 1.0, 0.4399], ["Ga", 0.6667, 0.1667, 0.4399], ["Ga", 0.8333, 0.5, 0.4399], ["Ga", 0.0, 0.8333, 0.4399], ["Ga", 1.0, 0.3333, 0.4399], ["N", 0.0, 0.5, 0.4261], ["N", 0.1667, 0.8333, 0.4261], ["N", 0.0, 0.0, 0.4261], ["N", 0.1667, 0.3333, 0.4261], ["N", 0.3333, 0.6667, 0.4261], ["N", 0.3333, 0.1667, 0.4261], ["N", 0.5, 0.5, 0.4261], ["N", 0.6667, 0.8333, 0.4261], ["N", 0.5, 0.0, 0.4261], ["N", 0.6667, 0.3333, 0.4261], ["N", 0.8333, 0.6667, 0.4261], ["N", 0.8333, 0.1667, 0.4261], ["Ga", 0.0, 0.5, 0.3836], ["Ga", 0.1667, 0.8333, 0.3836], ["Ga", 0.0, 0.0, 0.3836], ["Ga", 0.1667, 0.3333, 0.3836], ["Ga", 0.3333, 0.6667, 0.3836], ["Ga", 0.3333, 0.1667, 0.3836], ["Ga", 0.5, 0.5, 0.3836], ["Ga", 0.6667, 0.8333, 0.3836], ["Ga", 0.5, 0.0, 0.3836], ["Ga", 0.6667, 0.3333, 0.3836], ["Ga", 0.8333, 0.6667, 0.3836], ["Ga", 0.8333, 0.1667, 0.3836], ["N", 0.1667, 0.6667, 0.3697], ["N", 0.3333, 1.0, 0.3697], ["N", 0.1667, 0.1667, 0.3697], ["N", 0.3333, 0.5, 0.3697], ["N", 0.5, 0.8333, 0.3697], ["N", 0.5, 0.3333, 0.3697], ["N", 0.6667, 0.6667, 0.3697], ["N", 0.8333, 1.0, 0.3697], ["N", 0.6667, 0.1667, 0.3697], ["N", 0.8333, 0.5, 0.3697], ["N", 0.0, 0.8333, 0.3697], ["N", 1.0, 0.3333, 0.3697], ["H", 0.3333, 1.0, 0.3475], ["H", 0.1667, 0.1667, 0.3475], ["H", 0.3333, 0.5, 0.3475], ["H", 0.5, 0.8333, 0.3475], ["H", 0.6667, 0.6667, 0.3475], ["H", 0.6667, 0.1667, 0.3475], ["H", 0.8333, 0.5, 0.3475], ["H", 0.0, 0.8333, 0.3475], ["H", 1.0, 0.3333, 0.3475], ["Ga", 0.9991, 0.4991, 0.0026], ["Ga", 0.1661, 0.8311, 0.001], ["Ga", 0.0054, 0.0043, 0.001], ["Ga", 0.1715, 0.3373, 0.9968], ["Ga", 0.3333, 0.6674, 0.9995], ["Ga", 0.334, 0.1692, 0.9997], ["Ga", 0.5021, 0.4979, 0.0016], ["Ga", 0.6712, 0.8402, 0.0011], ["Ga", 0.5001, 0.0001, 0.0004], ["Ga", 0.6656, 0.3319, 0.0018], ["Ga", 0.8309, 0.6682, 0.9992], ["Ga", 0.8359, 0.1677, 0.0008], ["N", 0.1679, 0.6654, 0.0147], ["N", 0.332, 0.0009, 0.0133], ["N", 0.1698, 0.172, 0.0136], ["N", 0.3351, 0.5014, 0.0129], ["N", 0.4997, 0.8318, 0.014], ["N", 0.5, 0.3306, 0.0153], ["N", 0.6668, 0.6702, 0.0139], ["N", 0.8388, 0.004, 0.0147], ["N", 0.6682, 0.1656, 0.0144], ["N", 0.8322, 0.5026, 0.0141], ["N", 0.9991, 0.8337, 0.0137], ["N", 0.0049, 0.3338, 0.0138], ["Ga", 0.1675, 0.6668, 0.0568], ["Ga", 0.3333, 0.0005, 0.0561], ["Ga", 0.1674, 0.1682, 0.056], ["Ga", 0.3329, 0.4999, 0.0558], ["Ga", 0.4997, 0.8326, 0.0564], ["Ga", 0.4998, 0.3326, 0.057], ["Ga", 0.6669, 0.6673, 0.0564], ["Ga", 0.8343, 0.0007, 0.0568], ["Ga", 0.6669, 0.1662, 0.0566], ["Ga", 0.8329, 0.5007, 0.0566], ["Ga", 0.9996, 0.8333, 0.0563], ["Ga", 0.0015, 0.3329, 0.0562], ["N", 0.0, 0.5, 0.0703], ["N", 0.1667, 0.8333, 0.0703], ["N", 0.0, 0.0, 0.0703], ["N", 0.1667, 0.3333, 0.0703], ["N", 0.3333, 0.6667, 0.0703], ["N", 0.3333, 0.1667, 0.0703], ["N", 0.5, 0.5, 0.0703], ["N", 0.6667, 0.8333, 0.0703], ["N", 0.5, 0.0, 0.0703], ["N", 0.6667, 0.3333, 0.0703], ["N", 0.8333, 0.6667, 0.0703], ["N", 0.8333, 0.1667, 0.0703], ["Ga", 0.0, 0.5, 0.1128], ["Ga", 0.1667, 0.8333, 0.1128], ["Ga", 0.0, 0.0, 0.1128], ["Ga", 0.1667, 0.3333, 0.1128], ["Ga", 0.3333, 0.6667, 0.1128], ["Ga", 0.3333, 0.1667, 0.1128], ["Ga", 0.5, 0.5, 0.1128], ["Ga", 0.6667, 0.8333, 0.1128], ["Ga", 0.5, 0.0, 0.1128], ["Ga", 0.6667, 0.3333, 0.1128], ["Ga", 0.8333, 0.6667, 0.1128], ["Ga", 0.8333, 0.1667, 0.1128], ["N", 0.1667, 0.6667, 0.1267], ["N", 0.3333, 1.0, 0.1267], ["N", 0.1667, 0.1667, 0.1267], ["N", 0.3333, 0.5, 0.1267], ["N", 0.5, 0.8333, 0.1267], ["N", 0.5, 0.3333, 0.1267], ["N", 0.6667, 0.6667, 0.1267], ["N", 0.8333, 1.0, 0.1267], ["N", 0.6667, 0.1667, 0.1267], ["N", 0.8333, 0.5, 0.1267], ["N", 0.0, 0.8333, 0.1267], ["N", 1.0, 0.3333, 0.1267], ["Ga", 0.1667, 0.6667, 0.1691], ["Ga", 0.3333, 1.0, 0.1691], ["Ga", 0.1667, 0.1667, 0.1691], ["Ga", 0.3333, 0.5, 0.1691], ["Ga", 0.5, 0.8333, 0.1691], ["Ga", 0.5, 0.3333, 0.1691], ["Ga", 0.6667, 0.6667, 0.1691], ["Ga", 0.8333, 1.0, 0.1691], ["Ga", 0.6667, 0.1667, 0.1691], ["Ga", 0.8333, 0.5, 0.1691], ["Ga", 0.0, 0.8333, 0.1691], ["Ga", 1.0, 0.3333, 0.1691], ["N", 0.0, 0.5, 0.183], ["N", 0.1667, 0.8333, 0.183], ["N", 0.0, 0.0, 0.183], ["N", 0.1667, 0.3333, 0.183], ["N", 0.3333, 0.6667, 0.183], ["N", 0.3333, 0.1667, 0.183], ["N", 0.5, 0.5, 0.183], ["N", 0.6667, 0.8333, 0.183], ["N", 0.5, 0.0, 0.183], ["N", 0.6667, 0.3333, 0.183], ["N", 0.8333, 0.6667, 0.183], ["N", 0.8333, 0.1667, 0.183], ["Ga", 0.0, 0.5, 0.2255], ["Ga", 0.1667, 0.8333, 0.2255], ["Ga", 0.0, 0.0, 0.2255], ["Ga", 0.1667, 0.3333, 0.2255], ["Ga", 0.3333, 0.6667, 0.2255], ["Ga", 0.3333, 0.1667, 0.2255], ["Ga", 0.5, 0.5, 0.2255], ["Ga", 0.6667, 0.8333, 0.2255], ["Ga", 0.5, 0.0, 0.2255], ["Ga", 0.6667, 0.3333, 0.2255], ["Ga", 0.8333, 0.6667, 0.2255], ["Ga", 0.8333, 0.1667, 0.2255], ["N", 0.1667, 0.6667, 0.2394], ["N", 0.3333, 1.0, 0.2394], ["N", 0.1667, 0.1667, 0.2394], ["N", 0.3333, 0.5, 0.2394], ["N", 0.5, 0.8333, 0.2394], ["N", 0.5, 0.3333, 0.2394], ["N", 0.6667, 0.6667, 0.2394], ["N", 0.8333, 1.0, 0.2394], ["N", 0.6667, 0.1667, 0.2394], ["N", 0.8333, 0.5, 0.2394], ["N", 0.0, 0.8333, 0.2394], ["N", 1.0, 0.3333, 0.2394], ["H", 0.3333, 1.0, 0.2616], ["H", 0.1667, 0.1667, 0.2616], ["H", 0.3333, 0.5, 0.2616], ["H", 0.5, 0.8333, 0.2616], ["H", 0.6667, 0.6667, 0.2616], ["H", 0.6667, 0.1667, 0.2616], ["H", 0.8333, 0.5, 0.2616], ["H", 0.0, 0.8333, 0.2616], ["H", 1.0, 0.3333, 0.2616], ["O", 0.5903, 0.4857, 0.7999], ["Hf", 0.69, 0.4814, 0.6756], ["O", 0.0218, 0.4885, 0.8601], ["O", 0.4045, 0.8748, 0.9045], ["O", 0.6261, 0.4665, 0.9159], ["Al", 0.1214, 0.635, 0.9438], ["O", 0.1737, 0.5719, 0.9123], ["Al", 0.8299, 0.332, 0.9478], ["O", 0.9803, 0.2218, 0.7405], ["O", 0.0237, 0.0208, 0.9602], ["Al", 0.147, 0.8538, 0.7792], ["O", 0.9536, 0.3219, 0.8079], ["O", 0.9845, 0.4839, 0.9621], ["O", 0.1831, 0.5925, 0.7087], ["Al", 0.5102, 0.6509, 0.6681], ["Al", 0.408, 0.031, 0.744], ["Al", 0.6697, 0.8722, 0.8139], ["O", 0.3441, 0.2019, 0.9598], ["O", 0.0984, 0.7049, 0.7576], ["Al", 0.5509, 0.8418, 0.7287], ["O", 0.3158, 0.1967, 0.8027], ["O", 0.3537, 0.0509, 0.709], ["Hf", 0.999, 0.8566, 0.6772], ["Hf", 0.3177, 0.5191, 0.9248], ["O", 0.5009, 0.3206, 0.8568], ["O", 0.0255, 0.4918, 0.6492], ["Al", 0.207, 0.741, 0.7258], ["Hf", 0.8808, 0.1804, 0.7788], ["Al", 0.6528, 0.6121, 0.9385], ["O", 0.9699, 0.9817, 0.6462], ["Hf", 0.6385, 0.9696, 0.6728], ["O", 0.5312, 0.4793, 0.963], ["Hf", 0.3356, 0.004, 0.8973], ["O", 0.7744, 0.4727, 0.8601], ["Al", 0.959, 0.7363, 0.7381], ["O", 0.3351, 0.611, 0.6517], ["O", 0.0783, 0.8653, 0.8134], ["O", 0.7874, 0.4189, 0.7025], ["O", 0.9831, 0.276, 0.6887], ["O", 0.8337, 0.6576, 0.6529], ["O", 0.5306, 0.463, 0.7457], ["O", 0.5121, 0.7789, 0.693], ["O", 0.3151, 0.975, 0.7751], ["O", 0.8186, 0.1047, 0.6495], ["O", 0.6952, 0.9988, 0.9092], ["O", 0.6645, 0.178, 0.8638], ["Hf", 0.0009, 0.8272, 0.9334], ["Hf", 0.8572, 0.3433, 0.841], ["Al", 0.5165, 0.6839, 0.8535], ["O", 0.7292, 0.3766, 0.8105], ["O", 0.4687, 0.3151, 0.6924], ["O", 0.6015, 0.593, 0.6935], ["Hf", 0.679, 0.3953, 0.7691], ["O", 0.3282, 0.177, 0.6481], ["Al", 0.1119, 0.2198, 0.718], ["O", 0.2562, 0.2865, 0.8557], ["O", 0.1812, 0.0085, 0.9188], ["O", 0.848, 0.761, 0.7118], ["O", 0.254, 0.3644, 0.6965], ["O", 0.7845, 0.2842, 0.756], ["O", 0.7077, 0.0189, 0.7937], ["O", 0.5131, 0.222, 0.7493], ["Al", 0.0838, 0.6218, 0.8852], ["Al", 0.6769, 0.6426, 0.7289], ["O", 0.5261, 0.6685, 0.9295], ["O", 0.0913, 0.7941, 0.7089], ["Hf", 0.8593, 0.0235, 0.9351], ["O", 0.8186, 0.3376, 0.9112], ["O", 0.137, 0.855, 0.6503], ["O", 0.4004, 0.8613, 0.7355], ["O", 0.6678, 0.321, 0.9614], ["Al", 0.9666, 0.928, 0.7958], ["O", 0.157, 0.7964, 0.8723], ["Hf", 0.6637, 0.3319, 0.8903], ["O", 0.4904, 0.9763, 0.9616], ["Hf", 0.457, 0.1316, 0.6735], ["O", 0.6266, 0.8768, 0.8533], ["O", 0.6971, 0.89, 0.9618], ["O", 0.0477, 0.1616, 0.9123], ["Hf", 0.057, 0.1611, 0.869], ["O", 0.3028, 0.0462, 0.8561], ["O", 0.7021, 0.0044, 0.717], ["Al", 0.2133, 0.2357, 0.7813], ["O", 0.0098, 0.6642, 0.9165], ["O", 0.2407, 0.2188, 0.7431], ["O", 0.5852, 0.7217, 0.7487], ["O", 0.8483, 0.1875, 0.9601], ["O", 0.4756, 0.4809, 0.6485], ["Al", 0.6467, 0.4649, 0.835], ["O", 0.0312, 0.1145, 0.7916], ["Al", 0.201, 0.1923, 0.9365], ["Hf", 0.1534, 0.4756, 0.6757], ["O", 0.8542, 0.857, 0.9162], ["O", 0.1304, 0.7862, 0.9622], ["O", 0.817, 0.6882, 0.9589], ["O", 0.5785, 0.5653, 0.8553], ["O", 0.5076, 0.7016, 0.8138], ["O", 0.4877, 0.9859, 0.6492], ["O", 0.802, 0.8369, 0.8093], ["O", 0.3378, 0.3485, 0.9113], ["Al", 0.3329, 0.3248, 0.6665], ["O", 0.0108, 0.8787, 0.7629], ["O", 0.201, 0.3469, 0.9561], ["O", 0.4839, 0.1894, 0.9132], ["O", 0.6368, 0.1493, 0.6897], ["O", 0.6345, 0.8046, 0.6475], ["O", 0.0309, 0.9836, 0.8593], ["Al", 0.4175, 0.2929, 0.7301], ["O", 0.1543, 0.2903, 0.6472], ["O", 0.8804, 0.1577, 0.859], ["O", 0.2885, 0.4203, 0.7837], ["O", 0.6277, 0.3208, 0.6481], ["O", 0.792, 0.5902, 0.7515], ["O", 0.3071, 0.6628, 0.9583], ["Al", 0.9913, 0.1394, 0.6643], ["Hf", 0.8149, 0.2538, 0.7134], ["Al", 0.5132, 0.3227, 0.9429], ["O", 0.0471, 0.0713, 0.6944], ["Al", 0.4175, 0.422, 0.8744], ["O", 0.383, 0.5686, 0.8796], ["Hf", 0.4801, 0.5602, 0.7811], ["Al", 0.7039, 0.0438, 0.8715], ["Hf", 0.5217, 0.8611, 0.9352], ["Al", 0.1271, 0.9025, 0.8492], ["Al", 0.3454, 0.2031, 0.8382]]}, "structure_after_r2scan": {"lattice_angstrom": [[9.567, 5.524, 0.0], [-9.567, 5.524, 0.0], [0.0, 0.0, 46.065]], "sites_fractional": [["Ga", 0.0024, 0.4984, 0.6105], ["Ga", 0.1632, 0.8333, 0.6118], ["Ga", 0.9957, 0.9931, 0.6069], ["Ga", 0.1639, 0.3267, 0.6069], ["Ga", 0.332, 0.6597, 0.6114], ["Ga", 0.3292, 0.1648, 0.608], ["Ga", 0.4966, 0.4955, 0.6078], ["Ga", 0.666, 0.8291, 0.6078], ["Ga", 0.4957, 0.9943, 0.6082], ["Ga", 0.6639, 0.3319, 0.6086], ["Ga", 0.8356, 0.6655, 0.6111], ["Ga", 0.8309, 0.159, 0.6091], ["N", 0.1698, 0.6688, 0.5969], ["N", 0.3311, 0.998, 0.5958], ["N", 0.1632, 0.1604, 0.5937], ["N", 0.3299, 0.4958, 0.5945], ["N", 0.4958, 0.8275, 0.5955], ["N", 0.4975, 0.3305, 0.5941], ["N", 0.6669, 0.6616, 0.5956], ["N", 0.8293, 0.995, 0.5937], ["N", 0.6656, 0.1639, 0.596], ["N", 0.8345, 0.4982, 0.5964], ["N", 0.9969, 0.8273, 0.5947], ["N", 0.9959, 0.3277, 0.5954], ["Ga", 0.1678, 0.6678, 0.554], ["Ga", 0.3323, 0.9992, 0.5532], ["Ga", 0.1665, 0.1659, 0.552], ["Ga", 0.333, 0.5002, 0.5526], ["Ga", 0.4987, 0.8319, 0.553], ["Ga", 0.4996, 0.3331, 0.5523], ["Ga", 0.6676, 0.6661, 0.5531], ["Ga", 0.8328, 0.9996, 0.5521], ["Ga", 0.6669, 0.1665, 0.5531], ["Ga", 0.8341, 0.5005, 0.5536], ["Ga", 0.9996, 0.8319, 0.5529], ["Ga", 0.9991, 0.3328, 0.553], ["N", 0.0, 0.5, 0.5388], ["N", 0.1667, 0.8333, 0.5388], ["N", 0.0, 0.0, 0.5388], ["N", 0.1667, 0.3333, 0.5388], ["N", 0.3333, 0.6667, 0.5388], ["N", 0.3333, 0.1667, 0.5388], ["N", 0.5, 0.5, 0.5388], ["N", 0.6667, 0.8333, 0.5388], ["N", 0.5, 0.0, 0.5388], ["N", 0.6667, 0.3333, 0.5388], ["N", 0.8333, 0.6667, 0.5388], ["N", 0.8333, 0.1667, 0.5388], ["Ga", 0.0, 0.5, 0.4963], ["Ga", 0.1667, 0.8333, 0.4963], ["Ga", 0.0, 0.0, 0.4963], ["Ga", 0.1667, 0.3333, 0.4963], ["Ga", 0.3333, 0.6667, 0.4963], ["Ga", 0.3333, 0.1667, 0.4963], ["Ga", 0.5, 0.5, 0.4963], ["Ga", 0.6667, 0.8333, 0.4963], ["Ga", 0.5, 0.0, 0.4963], ["Ga", 0.6667, 0.3333, 0.4963], ["Ga", 0.8333, 0.6667, 0.4963], ["Ga", 0.8333, 0.1667, 0.4963], ["N", 0.1667, 0.6667, 0.4824], ["N", 0.3333, 1.0, 0.4824], ["N", 0.1667, 0.1667, 0.4824], ["N", 0.3333, 0.5, 0.4824], ["N", 0.5, 0.8333, 0.4824], ["N", 0.5, 0.3333, 0.4824], ["N", 0.6667, 0.6667, 0.4824], ["N", 0.8333, 1.0, 0.4824], ["N", 0.6667, 0.1667, 0.4824], ["N", 0.8333, 0.5, 0.4824], ["N", 0.0, 0.8333, 0.4824], ["N", 1.0, 0.3333, 0.4824], ["Ga", 0.1667, 0.6667, 0.4399], ["Ga", 0.3333, 1.0, 0.4399], ["Ga", 0.1667, 0.1667, 0.4399], ["Ga", 0.3333, 0.5, 0.4399], ["Ga", 0.5, 0.8333, 0.4399], ["Ga", 0.5, 0.3333, 0.4399], ["Ga", 0.6667, 0.6667, 0.4399], ["Ga", 0.8333, 1.0, 0.4399], ["Ga", 0.6667, 0.1667, 0.4399], ["Ga", 0.8333, 0.5, 0.4399], ["Ga", 0.0, 0.8333, 0.4399], ["Ga", 1.0, 0.3333, 0.4399], ["N", 0.0, 0.5, 0.4261], ["N", 0.1667, 0.8333, 0.4261], ["N", 0.0, 0.0, 0.4261], ["N", 0.1667, 0.3333, 0.4261], ["N", 0.3333, 0.6667, 0.4261], ["N", 0.3333, 0.1667, 0.4261], ["N", 0.5, 0.5, 0.4261], ["N", 0.6667, 0.8333, 0.4261], ["N", 0.5, 0.0, 0.4261], ["N", 0.6667, 0.3333, 0.4261], ["N", 0.8333, 0.6667, 0.4261], ["N", 0.8333, 0.1667, 0.4261], ["Ga", 0.0, 0.5, 0.3836], ["Ga", 0.1667, 0.8333, 0.3836], ["Ga", 0.0, 0.0, 0.3836], ["Ga", 0.1667, 0.3333, 0.3836], ["Ga", 0.3333, 0.6667, 0.3836], ["Ga", 0.3333, 0.1667, 0.3836], ["Ga", 0.5, 0.5, 0.3836], ["Ga", 0.6667, 0.8333, 0.3836], ["Ga", 0.5, 0.0, 0.3836], ["Ga", 0.6667, 0.3333, 0.3836], ["Ga", 0.8333, 0.6667, 0.3836], ["Ga", 0.8333, 0.1667, 0.3836], ["N", 0.1667, 0.6667, 0.3697], ["N", 0.3333, 1.0, 0.3697], ["N", 0.1667, 0.1667, 0.3697], ["N", 0.3333, 0.5, 0.3697], ["N", 0.5, 0.8333, 0.3697], ["N", 0.5, 0.3333, 0.3697], ["N", 0.6667, 0.6667, 0.3697], ["N", 0.8333, 1.0, 0.3697], ["N", 0.6667, 0.1667, 0.3697], ["N", 0.8333, 0.5, 0.3697], ["N", 0.0, 0.8333, 0.3697], ["N", 1.0, 0.3333, 0.3697], ["H", 0.3333, 1.0, 0.3475], ["H", 0.1667, 0.1667, 0.3475], ["H", 0.3333, 0.5, 0.3475], ["H", 0.5, 0.8333, 0.3475], ["H", 0.6667, 0.6667, 0.3475], ["H", 0.6667, 0.1667, 0.3475], ["H", 0.8333, 0.5, 0.3475], ["H", 0.0, 0.8333, 0.3475], ["H", 1.0, 0.3333, 0.3475], ["Ga", 0.0003, 0.5023, 0.0023], ["Ga", 0.167, 0.8342, 0.0009], ["Ga", 0.0052, 0.0062, 0.0011], ["Ga", 0.1728, 0.3404, 0.9965], ["Ga", 0.3332, 0.6699, 0.9992], ["Ga", 0.3351, 0.1729, 0.9992], ["Ga", 0.5036, 0.5014, 0.0016], ["Ga", 0.6725, 0.8439, 0.0005], ["Ga", 0.5011, 0.003, 0.0001], ["Ga", 0.6666, 0.3347, 0.0016], ["Ga", 0.832, 0.6715, 0.999], ["Ga", 0.8371, 0.1711, 0.0004], ["N", 0.1684, 0.6684, 0.0147], ["N", 0.3331, 0.0043, 0.0131], ["N", 0.1707, 0.1747, 0.0133], ["N", 0.3362, 0.5043, 0.0128], ["N", 0.5004, 0.8344, 0.0137], ["N", 0.5011, 0.3336, 0.0152], ["N", 0.6682, 0.6739, 0.0139], ["N", 0.8395, 0.0072, 0.0146], ["N", 0.6693, 0.1684, 0.0143], ["N", 0.8332, 0.5053, 0.0139], ["N", 1.0, 0.8362, 0.0139], ["N", 0.0063, 0.3371, 0.0136], ["Ga", 0.1674, 0.667, 0.0567], ["Ga", 0.3334, 0.0011, 0.0559], ["Ga", 0.1677, 0.1687, 0.0558], ["Ga", 0.3329, 0.5002, 0.0557], ["Ga", 0.4998, 0.8329, 0.0561], ["Ga", 0.4998, 0.3327, 0.0569], ["Ga", 0.6672, 0.668, 0.0562], ["Ga", 0.8343, 0.0011, 0.0567], ["Ga", 0.6671, 0.1665, 0.0565], ["Ga", 0.8331, 0.5012, 0.0564], ["Ga", 0.9996, 0.8334, 0.0562], ["Ga", 0.0017, 0.3333, 0.0561], ["N", 0.0, 0.5, 0.0703], ["N", 0.1667, 0.8333, 0.0703], ["N", 0.0, 0.0, 0.0703], ["N", 0.1667, 0.3333, 0.0703], ["N", 0.3333, 0.6667, 0.0703], ["N", 0.3333, 0.1667, 0.0703], ["N", 0.5, 0.5, 0.0703], ["N", 0.6667, 0.8333, 0.0703], ["N", 0.5, 0.0, 0.0703], ["N", 0.6667, 0.3333, 0.0703], ["N", 0.8333, 0.6667, 0.0703], ["N", 0.8333, 0.1667, 0.0703], ["Ga", 0.0, 0.5, 0.1128], ["Ga", 0.1667, 0.8333, 0.1128], ["Ga", 0.0, 0.0, 0.1128], ["Ga", 0.1667, 0.3333, 0.1128], ["Ga", 0.3333, 0.6667, 0.1128], ["Ga", 0.3333, 0.1667, 0.1128], ["Ga", 0.5, 0.5, 0.1128], ["Ga", 0.6667, 0.8333, 0.1128], ["Ga", 0.5, 0.0, 0.1128], ["Ga", 0.6667, 0.3333, 0.1128], ["Ga", 0.8333, 0.6667, 0.1128], ["Ga", 0.8333, 0.1667, 0.1128], ["N", 0.1667, 0.6667, 0.1267], ["N", 0.3333, 1.0, 0.1267], ["N", 0.1667, 0.1667, 0.1267], ["N", 0.3333, 0.5, 0.1267], ["N", 0.5, 0.8333, 0.1267], ["N", 0.5, 0.3333, 0.1267], ["N", 0.6667, 0.6667, 0.1267], ["N", 0.8333, 1.0, 0.1267], ["N", 0.6667, 0.1667, 0.1267], ["N", 0.8333, 0.5, 0.1267], ["N", 0.0, 0.8333, 0.1267], ["N", 1.0, 0.3333, 0.1267], ["Ga", 0.1667, 0.6667, 0.1691], ["Ga", 0.3333, 1.0, 0.1691], ["Ga", 0.1667, 0.1667, 0.1691], ["Ga", 0.3333, 0.5, 0.1691], ["Ga", 0.5, 0.8333, 0.1691], ["Ga", 0.5, 0.3333, 0.1691], ["Ga", 0.6667, 0.6667, 0.1691], ["Ga", 0.8333, 1.0, 0.1691], ["Ga", 0.6667, 0.1667, 0.1691], ["Ga", 0.8333, 0.5, 0.1691], ["Ga", 0.0, 0.8333, 0.1691], ["Ga", 1.0, 0.3333, 0.1691], ["N", 0.0, 0.5, 0.183], ["N", 0.1667, 0.8333, 0.183], ["N", 0.0, 0.0, 0.183], ["N", 0.1667, 0.3333, 0.183], ["N", 0.3333, 0.6667, 0.183], ["N", 0.3333, 0.1667, 0.183], ["N", 0.5, 0.5, 0.183], ["N", 0.6667, 0.8333, 0.183], ["N", 0.5, 0.0, 0.183], ["N", 0.6667, 0.3333, 0.183], ["N", 0.8333, 0.6667, 0.183], ["N", 0.8333, 0.1667, 0.183], ["Ga", 0.0, 0.5, 0.2255], ["Ga", 0.1667, 0.8333, 0.2255], ["Ga", 0.0, 0.0, 0.2255], ["Ga", 0.1667, 0.3333, 0.2255], ["Ga", 0.3333, 0.6667, 0.2255], ["Ga", 0.3333, 0.1667, 0.2255], ["Ga", 0.5, 0.5, 0.2255], ["Ga", 0.6667, 0.8333, 0.2255], ["Ga", 0.5, 0.0, 0.2255], ["Ga", 0.6667, 0.3333, 0.2255], ["Ga", 0.8333, 0.6667, 0.2255], ["Ga", 0.8333, 0.1667, 0.2255], ["N", 0.1667, 0.6667, 0.2394], ["N", 0.3333, 1.0, 0.2394], ["N", 0.1667, 0.1667, 0.2394], ["N", 0.3333, 0.5, 0.2394], ["N", 0.5, 0.8333, 0.2394], ["N", 0.5, 0.3333, 0.2394], ["N", 0.6667, 0.6667, 0.2394], ["N", 0.8333, 1.0, 0.2394], ["N", 0.6667, 0.1667, 0.2394], ["N", 0.8333, 0.5, 0.2394], ["N", 0.0, 0.8333, 0.2394], ["N", 1.0, 0.3333, 0.2394], ["H", 0.3333, 1.0, 0.2616], ["H", 0.1667, 0.1667, 0.2616], ["H", 0.3333, 0.5, 0.2616], ["H", 0.5, 0.8333, 0.2616], ["H", 0.6667, 0.6667, 0.2616], ["H", 0.6667, 0.1667, 0.2616], ["H", 0.8333, 0.5, 0.2616], ["H", 0.0, 0.8333, 0.2616], ["H", 1.0, 0.3333, 0.2616], ["O", 0.5965, 0.5005, 0.7998], ["Hf", 0.7023, 0.4984, 0.6759], ["O", 0.0293, 0.507, 0.8593], ["O", 0.4108, 0.8881, 0.9039], ["O", 0.6289, 0.4767, 0.9159], ["Al", 0.1225, 0.643, 0.9436], ["O", 0.1763, 0.5835, 0.9116], ["Al", 0.8325, 0.3391, 0.9473], ["O", 0.9912, 0.2417, 0.7406], ["O", 0.0198, 0.0209, 0.9606], ["Al", 0.1554, 0.8695, 0.7795], ["O", 0.9621, 0.3403, 0.8078], ["O", 0.9861, 0.4909, 0.9618], ["O", 0.1945, 0.6083, 0.7088], ["Al", 0.5204, 0.6658, 0.6683], ["Al", 0.4178, 0.0474, 0.7441], ["Al", 0.6775, 0.8897, 0.8135], ["O", 0.3482, 0.212, 0.9594], ["O", 0.1077, 0.7202, 0.7578], ["Al", 0.5616, 0.8587, 0.7288], ["O", 0.3202, 0.2118, 0.8025], ["O", 0.3685, 0.0637, 0.7085], ["Hf", 0.0122, 0.8715, 0.6773], ["Hf", 0.32, 0.531, 0.9246], ["O", 0.5064, 0.3357, 0.8565], ["O", 0.0366, 0.5022, 0.6487], ["Al", 0.2184, 0.7562, 0.7263], ["Hf", 0.8892, 0.1987, 0.7787], ["Al", 0.6547, 0.6204, 0.9387], ["O", 0.9819, 0.9949, 0.6462], ["Hf", 0.6504, 0.985, 0.6728], ["O", 0.5355, 0.4864, 0.9631], ["Hf", 0.3381, 0.0146, 0.8969], ["O", 0.779, 0.4872, 0.8604], ["Al", 0.97, 0.7513, 0.738], ["O", 0.3454, 0.6248, 0.6515], ["O", 0.0853, 0.8828, 0.8133], ["O", 0.8017, 0.4371, 0.7024], ["O", 0.9962, 0.2896, 0.6889], ["O", 0.8424, 0.669, 0.6523], ["O", 0.5417, 0.4813, 0.7455], ["O", 0.5232, 0.795, 0.6931], ["O", 0.3234, 0.9899, 0.7749], ["O", 0.8307, 0.1174, 0.6494], ["O", 0.7025, 0.0117, 0.9089], ["O", 0.668, 0.1906, 0.8634], ["Hf", 0.004, 0.838, 0.9334], ["Hf", 0.8645, 0.3594, 0.8408], ["Al", 0.5237, 0.7002, 0.8531], ["O", 0.7367, 0.3929, 0.8106], ["O", 0.4794, 0.3297, 0.6926], ["O", 0.6118, 0.6088, 0.6935], ["Hf", 0.6874, 0.4115, 0.7691], ["O", 0.3391, 0.1899, 0.6481], ["Al", 0.1209, 0.2377, 0.7177], ["O", 0.2624, 0.3039, 0.8553], ["O", 0.1853, 0.0206, 0.919], ["O", 0.8588, 0.7737, 0.7111], ["O", 0.2665, 0.3814, 0.6962], ["O", 0.7923, 0.3001, 0.7559], ["O", 0.7158, 0.0376, 0.7937], ["O", 0.5205, 0.2386, 0.7493], ["Al", 0.088, 0.6369, 0.8849], ["Al", 0.688, 0.6591, 0.7289], ["O", 0.528, 0.678, 0.9305], ["O", 0.1046, 0.8107, 0.7091], ["Hf", 0.8649, 0.0325, 0.9349], ["O", 0.822, 0.3473, 0.9107], ["O", 0.1445, 0.8632, 0.6499], ["O", 0.411, 0.8764, 0.736], ["O", 0.6706, 0.3268, 0.9612], ["Al", 0.9744, 0.9455, 0.7952], ["O", 0.161, 0.8133, 0.8727], ["Hf", 0.6675, 0.3436, 0.8899], ["O", 0.4949, 0.9851, 0.9612], ["Hf", 0.4717, 0.1483, 0.6736], ["O", 0.6347, 0.8929, 0.853], ["O", 0.7013, 0.8991, 0.9616], ["O", 0.0526, 0.1721, 0.9122], ["Hf", 0.0638, 0.1791, 0.8688], ["O", 0.3069, 0.0625, 0.8561], ["O", 0.7123, 0.0211, 0.7171], ["Al", 0.221, 0.2534, 0.7808], ["O", 0.0125, 0.6744, 0.9163], ["O", 0.2504, 0.2365, 0.7427], ["O", 0.5977, 0.7399, 0.7486], ["O", 0.8509, 0.1948, 0.9599], ["O", 0.4854, 0.4942, 0.6485], ["Al", 0.653, 0.4802, 0.8348], ["O", 0.0389, 0.1317, 0.7911], ["Al", 0.2106, 0.208, 0.9352], ["Hf", 0.1657, 0.4914, 0.6757], ["O", 0.8571, 0.8656, 0.9157], ["O", 0.1327, 0.7941, 0.9621], ["O", 0.8194, 0.6967, 0.9589], ["O", 0.5842, 0.5804, 0.855], ["O", 0.5157, 0.7184, 0.8136], ["O", 0.4999, 0.0012, 0.6491], ["O", 0.8092, 0.8541, 0.8083], ["O", 0.3408, 0.3612, 0.9107], ["Al", 0.3443, 0.3384, 0.6666], ["O", 0.0202, 0.8947, 0.7626], ["O", 0.204, 0.3544, 0.9559], ["O", 0.4861, 0.2007, 0.9126], ["O", 0.653, 0.1681, 0.6889], ["O", 0.6442, 0.8184, 0.6474], ["O", 0.0372, 0.0022, 0.8593], ["Al", 0.4275, 0.3121, 0.7301], ["O", 0.1647, 0.3025, 0.647], ["O", 0.8869, 0.1742, 0.859], ["O", 0.2979, 0.4383, 0.7827], ["O", 0.6395, 0.3384, 0.6481], ["O", 0.8023, 0.6065, 0.7515], ["O", 0.3039, 0.6662, 0.9584], ["Al", 0.0038, 0.1533, 0.6642], ["Hf", 0.8275, 0.2712, 0.7136], ["Al", 0.5188, 0.3314, 0.9429], ["O", 0.0601, 0.0877, 0.6945], ["Al", 0.4242, 0.4382, 0.874], ["O", 0.3906, 0.5853, 0.8797], ["Hf", 0.4891, 0.5777, 0.7808], ["Al", 0.7104, 0.059, 0.8712], ["Hf", 0.5293, 0.8745, 0.9343], ["Al", 0.1314, 0.9193, 0.8493], ["Al", 0.3506, 0.2191, 0.838]]}, "definitions": "The barrier for holes is the channel's valence edge less the insulator's, and that for electrons is the insulator's conduction edge less the channel's. By our own rule, the glass's valence edge passes over one filled level for every 20 anions, which in oxides usually puts it 0.2 to 0.7 eV under the highest, and with nitrogen can put it further. Its conduction edge passes over up to as many empty levels that are spread over fewer than ten atoms.", "run_times": ["r²SCAN and HSE06 on the channel's crystal (4 atoms): 11 s on 16 vCPUs (Intel Xeon).", "melt, quench and vibrations of the glass with PET-MAD, 6 runs (108 atoms): 1,012 to 2,528 s each on 4 vCPUs (AMD EPYC, Intel Xeon).", "r²SCAN relaxation of the glass in the DFT code, 6 runs (108 atoms): 90 to 277 s each on 16 vCPUs (AMD EPYC, Intel Xeon).", "levels of the glass in the DFT code, once with HSE06 and twice with dielectric-dependent PBE0, 6 runs (108 atoms): 257 to 540 s each on 16 vCPUs (AMD EPYC, Intel Xeon).", "melt and quench of the insulator on the channel with PET-MAD, 10 runs (293 atoms): 744 to 1,775 s each on 16 vCPUs (AMD EPYC, Intel Xeon).", "r²SCAN relaxation of the stack in the DFT code, 10 runs (383 atoms): 344 to 1,208 s each on 16 vCPUs (AMD EPYC, Intel Xeon)."]}